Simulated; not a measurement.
{"formula": "LaCuOS", "space_group": "P4/nmm", "property": "relaxed structure and ground state", "method": {"name": "revPBE", "program": "dft", "in_general": "The crystal is relaxed with density functional theory in a plane-wave PAW code, using revPBE, a GGA functional, with spin. DFT starts from a learned potential's guess (PET-MAD or PET-OMat) where that lies near the starting structure, and from the starting structure too where the guess goes far. A few collinear magnetic orders are tried wherever a moment survives, and the relaxation keeps the starting symmetry unless such an order lowers it. All this is at 0 K, for perfectly ordered crystals, without zero-point energy, spin–orbit coupling, a Hubbard U or long-range dispersion forces."}, "structure": {"origin_choice": 2, "cell": {"a": 4.027, "c": 8.647}, "sites": [["La", "2c", 0.25, 0.25, 0.3533], ["Cu", "2a", 0.75, 0.25, 0], ["O", "2b", 0.75, 0.25, 0.5], ["S", "2c", 0.25, 0.25, 0.8406]], "relaxed_in": "revPBE", "starting_structure": "a measured one from the Crystallography Open Database", "before_relaxation": {"space_group": "P4/nmm", "origin_choice": 2, "cell": {"a": 3.996, "c": 8.517}, "sites": [["La", "2c", 0.25, 0.25, 0.3522], ["Cu", "2a", 0.75, 0.25, 0], ["O", "2b", 0.75, 0.25, 0.5], ["S", "2c", 0.25, 0.25, 0.839]]}}, "values": {"volume_Å3_per_atom": 17.52, "density_g_per_cm3": 5.93, "formation_energy_eV_per_atom": -1.946, "band_gap_eV": 1.7, "least_direct_gap_eV": 1.7, "magnetic_order": "none"}, "measured": ["Measured at an unlisted temperature: a = 3.996 Å and c = 8.517 Å (Ueda and Hosono, Thin Solid Films 411, 115, 2002; COD 1532334). The relaxed volume is 3.1% larger. In the measured cell, the relaxed fractional coordinates put every atom within 0.02 Å of its measured place."], "notes_on_the_results": {"notes": ["Relaxed LaCuOS: space group P4/nmm, 8 atoms in the primitive cell, 17.52 Å³ per atom, 5.93 g/cm³", "Neighbours: La has 4 O at 2.38 Å and 4 S at 3.30 Å. Cu has 4 S at 2.44 Å and 4 Cu at 2.85 Å [CuS₄ tetrahedron]. O has 4 La at 2.38 Å. S has 4 Cu at 2.44 Å and 4 La at 3.30 Å. The shortest La–Cu distance is 3.66 Å and La–La 3.81 Å.", "Formation energy: −1.946 eV per atom, from double hcp La (space group P6_3/mmc), fcc Cu (space group Fm-3m), O₂ molecules and orthorhombic S₈ (space group Fddd).", "Magnetism: no moments survive from a start with parallel spins.", "Band gap (revPBE): 1.70 eV, direct, at Γ."]}, "run_times": {"this_calculation": ["revPBE single point, 2 runs (8 atoms): 5 s (294 k-points) and 9 s (64 k-points, spin-polarised) on 4 vCPUs (Intel Xeon).", "revPBE relaxation (8 atoms, 64 k-points, 6 steps): 7 s on 4 vCPUs (Intel Xeon).", "revPBE single point with band energies, 2 runs (8 atoms, 64 k-points): 6 s (bands at 63 k-points) and 6 s (bands at 3 k-points) on 4 vCPUs (Intel Xeon).", "Together these used 2.2 vCPU-minutes."]}}